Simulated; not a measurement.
{"formula": "NdClF2", "space_group": "Cmcm", "property": "refractive index and optical absorption", "method": {"name": "r²SCAN by independent particles, moved to HSE06's gap, without excitons, local fields, phonons or spin–orbit coupling", "program": "our DFT code", "known_error": "We have no test with 4f electrons held in the core, and in our tests on 54 other crystals with direct gaps over 1.2 eV, it missed the refractive index measured below the gap by 3% on average."}, "notes": ["The 4f electrons of Nd are held in the core, so every transition from or to them is missing, and the real crystal can absorb light below these onsets.", "The onsets rest on HSE06's gap, which is too narrow in such halides, and leave out excitons, which lower a real edge and so take back part of that error. In our tests on five, that gap lay from 1.5 eV under the measured edge of absorption to 0.3 above it.", "Coordinates of k are in the reciprocal axes of the conventional cell.", "The remaining notes are on the crystal's structure and ground state.", "Nd is calculated as trivalent, with its 4f electrons held in the core, so their moment and levels are left out. Its PAW file is pslibrary's, regenerated with an added f projector that was set by agreement with VASP.", "The gap in r²SCAN is usually too narrow, but the 4f levels that are left out, above all Pr's and Tb's, can really lie inside a wide gap, and make the real one narrower still."], "structure": {"cell": {"a": 3.913, "b": 10.119, "c": 7.07}, "sites": [["Nd", "4c", 0, 0.2351, 0.25], ["Cl", "4c", 0, 0.9513, 0.25], ["F", "8f", 0, 0.32, 0.5659]], "relaxed_in": "r²SCAN", "starting_structure": "a calculated one from the Open Quantum Materials Database"}, "values": {"refractive_index_at_long_wavelengths": 1.73, "electronic_permittivity": 2.98, "refractive_index_at_589_nm": 1.75, "refractive_index_at_589_nm_by_polarisation": {"along a": 1.75, "along b": 1.8, "along c": 1.69}, "birefringence_at_long_wavelengths": 0.095, "birefringence_at_589_nm": 0.104, "abbe_number": 54, "onset_of_direct_absorption_at_1_per_μm_eV": 7.08, "onset_above_band_gap_eV": 0.47, "onset_of_direct_absorption_at_10_per_μm_eV": 7.54, "direct_absorption_at_589_nm_per_μm": 0, "efficiency_of_an_ideal_solar_cell_0.5_μm_thick_by_direct_absorption_percent": 0.0}, "ground_state": {"method": "r²SCAN", "program": "our DFT code", "energy_above_hull_meV_per_atom": 0, "magnetic_order_without_4f_moments": "none"}, "notes_on_the_results": {"notes": ["Every transition is moved up by 0.90 eV, which makes the least direct gap 6.72 eV, as in HSE06. The band gap in HSE06 is 6.61 eV, and without phonons nothing is absorbed between the two.", "The transition across r²SCAN's least direct gap, at the zone-boundary point k = (0, 1, 0), is weak: its Kane energy 2|p|²/m is 0.09 eV, as a mean over polarisations (0.00 along a, 0.00 along b and 0.28 along c). The first transition at that point whose mean Kane energy is 1 eV or more lies 0.62 eV higher.", "Direct absorption that is under 1 per μm, but can still matter in a thick piece, begins at the least direct gap of 6.72 eV.", "Some polarisation reaches 1 per μm at 7.02 eV, and at 7.34 eV all of them do, a spread of 0.32 eV. By axis, it is first reached at 7.08 eV along a, 7.34 eV along b and 7.02 eV along c.", "Up to 14 eV, the mean ε₂, smoothed by 0.1 eV, has peaks of 5.5 at 8.5 eV, 3.7 at 10.1 eV and 3.7 at 12.0 eV."]}, "run_times": {"this_property": ["Our DFT code, HSE06 single point with band energies (8 atoms, 45 k-points, bands at 8 k-points): 29 s on 16 vCPUs (AMD EPYC).", "Our DFT code, r²SCAN single point with independent-particle optics (8 atoms, 120 k-points, 60-point k-mesh for the optics, 73 bands, k·p interpolation between the k-points): 39 s on 4 vCPUs (Intel Xeon).", "Our DFT code, r²SCAN single point with independent-particle optics (8 atoms, 120 k-points, 1 k-point for the optics, 30 empty bands): 13 s on 4 vCPUs (Intel Xeon).", "Together these used 11 vCPU-minutes."]}}